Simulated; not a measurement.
{"formula": "ZnGa2S4", "space_group": "I-4", "property": "surface energy and band edges", "of": {"face": "(1 1 0)", "terminations": ["GaS2, with ZnGaS2 at 1.88 Å beneath it as cut", "ZnGaS2, with GaS2 at 1.88 Å beneath it as cut"]}, "method": {"name": "r²SCAN on a slab", "program": "dft"}, "notes": ["The cut breaks 5.1 Ga–S (2.28 to 2.29 Å) and 2.6 Zn–S (2.34 Å) bonds per nm², for the two new faces together.", "The slab's two sides differ, so its energy and stress are their means, and any pair of numbers is in the order of the terminations.", "The slab is bare and stoichiometric. A learned potential (PET-OMat) chose its cut.", "The remaining notes are on the crystal's structure and ground state.", "The gap in r²SCAN is typically 20 to 30% too narrow, by our tests."], "caution": "Some of these results are doubtful; see the notes after them.", "values": {"mean_surface_energy_J_per_m2": null, "ionisation_energy_eV": null, "electron_affinity_eV": null}, "structure": {"cell": {"a": 5.311, "c": 10.399}, "sites": [["Zn", "2a", 0, 0, 0], ["Ga", "2b", 0, 0, 0.5], ["Ga", "2c", 0, 0.5, 0.25], ["S", "8g", 0.241, 0.2503, 0.6301]], "relaxed_in": "r²SCAN", "starting_structure": "a calculated one from the Materials Project", "slab": {"atoms": 42, "thickness_A": 22.5, "surface_cell": {"a": 6.41, "b": 6.41, "gamma": 108.3}}}, "ground_state": {"method": "r²SCAN", "program": "dft", "energy_above_hull_meV_per_atom": 0, "magnetic_order": "none"}, "notes_on_the_results": {"notes": ["As cut, the slab has an electric field inside, from a polar cut or from charge that passes between its sides, and it wasn't relaxed. Another termination of this face needn't have one. Such a field tilts a slab's levels, and makes its energy depend on its thickness. So its figures are unreliable, and none is given as a value."], "on_the_method": {"known_error": "None applies, since it gives no value."}}, "run_times": {"this_property": ["The learned potential PET-OMat, first guess at the structure, which DFT may not use (7 atoms): 18 s on 4 vCPUs (AMD EPYC).", "The learned potential PET-OMat, screening and relaxations of candidate slabs, 4 runs (at most 128 atoms): from 50 s (1 face) to 4.3 min (13 faces) on 16 vCPUs (AMD EPYC), summing to 7.6 min.", "r²SCAN single point, 17 runs: from 15 s (56 atoms, 2 k-points, cell with vacuum) to 3.1 min (42 atoms, 81 k-points, cell with vacuum) on 16 vCPUs (AMD EPYC), summing to 15 min.", "r²SCAN single point, 8 runs: from 9 s (7 atoms, 112 k-points) to 41 s (28 atoms, 8 k-points, cell with vacuum) on 4 vCPUs (AMD EPYC), summing to 2.6 min.", "r²SCAN relaxation in a fixed cell, 6 runs (cell with vacuum): from 19 s (28 atoms, 8 k-points, 4 steps) to 86 s (84 atoms, 6 k-points, 6 steps) on 16 vCPUs (AMD EPYC), summing to 4.7 min.", "r²SCAN single point with band energies, 3 runs (cell with vacuum): from 49 s (42 atoms, 8 k-points, bands at 18 k-points) to 2.6 min (84 atoms, 6 k-points, bands at 14 k-points) on 16 vCPUs (AMD EPYC), summing to 6.0 min.", "r²SCAN single point with band energies, 2 runs (7 atoms, bands at 1 k-point): 7 s (75 k-points) and 7 s (4×4×4 k-mesh) on 4 vCPUs (AMD EPYC).", "HSE06 single point with band energies (7 atoms, 75 k-points, bands at 3 k-points): 18 s on 16 vCPUs (AMD EPYC).", "HSE06 single point, 3 runs (cell with vacuum): from 5.9 min (56 atoms, 2 k-points) to 30 min (56 atoms, 4 k-points) on 16 vCPUs (AMD EPYC), summing to 43 min.", "Together these used 21 vCPU-hours.", "These runs were for 6 cuts of its faces together."]}}